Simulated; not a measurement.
{"title": "Selective deposition: the packing of a layer of nPrCOOH [butanoic acid] on amorphous Si₃N₄ with 4.3 NH₂ and 4.3 NH per nm²", "series": [{"series": "Selective deposition: a layer of nPrCOOH [butanoic acid] on each surface", "what_changes": "the surface"}, {"series": "Selective deposition: a layer of each inhibitor on amorphous Si₃N₄ with 4.3 NH₂ and 4.3 NH per nm²", "what_changes": "the inhibitor"}], "layer": "a layer of C₄H₇O₂ from nPrCOOH, held by O–Si bonds, in place of some of the face's NH₂", "equation": "nPrCOOH + NH₂* → C₄H₇O₂* + NH₃", "notation": "A star marks what is bound to the surface.", "method": {"slab": "The slab was cut from a glass that learned NEP potentials quenched from the melt, and that r²SCAN+rVV10 relaxed to zero stress. Its lower part is held, and the cut bonds there are capped with H. The learned PET-MAD-S 1.6 annealed both the glass and the slab's top, and r²SCAN+rVV10 then chose among several forms. For this record DFT relaxed all but the 39 held atoms of the slab's 105 (Si₃₁N₄₆H₂₈), in a periodic cell of 10.73 by 10.87 Å at 87° (1.16 nm²) that is 30 Å high.", "dft": "Plane-wave PAW DFT, with a cutoff of 540 eV (around which the plane waves fade out), the Γ point alone, Gaussian smearing of 0.01 eV and a dipole correction. Each gas is one molecule in a box, at the same cutoff. Structures were converged on r²SCAN+rVV10's own forces, nearly always to 0.04 eV/Å, and to 0.1 unless a doubt says otherwise, by our optimiser, in which a learned potential only chooses the next point. Each energy is then a single point with a search for lower electronic states, magnetic ones included. The values in HSE06-D3(BJ), optB88-vdW, rev-vdW-DF2 and ωB97M-V are such single points on r²SCAN+rVV10's structures, and not those methods' own minima or saddles.", "form": "Its form is the product of a first reaction on the clean face: condensation of its O–H with the face's N–H group.", "search": "Molecules were added one at a time, from 405 starts in all, which the potential PET-MAD (PET-MAD-S 1.6, learned from r²SCAN without spin), with D3(BJ) added, relaxed and ranked. In that search each took the lowest site that was left, and the earlier ones kept theirs, though DFT may have preferred other sites at each coverage. The best were also annealed from 450 K with a second learned potential. At each listed coverage DFT took a few steps from the best few of each search, and relaxed the lowest. A lower packing may exist."}, "known_errors": ["This method's transition states missed our check against measurements: r²SCAN+rVV10 put 18 of 19, mostly of small molecules on silicon and metals, lower against the gas than experiments do, and was off by 0.38 eV on average (76% of their mean size, or 3.7 decades in a rate at 250 °C), and rev-vdW-DF2 by 0.30 eV (59%). A second check judged r²SCAN+rVV10's mean errors by pass marks that we fixed beforehand. Its measurements are mostly of small molecules, and its desorptions mostly of weakly bound ones, near 200 K. The 55 free-energy barriers to desorption from metals were 22% off, mostly too high, which passes, but is no better than guessing one value for all (rev-vdW-DF2 was 30% off, mostly too low, and misses). Without Au and Ag r²SCAN+rVV10's error is 32%, which would miss. The 31 on bare oxides and graphite were 18% off, which passes (rev-vdW-DF2 was 29% off, and misses). The 20 prefactors of desorption were 1.5 decades off, mostly too high, which only just passes, but is no better than guessing one value for all. The 16 free-energy barriers to a first reaction on metals were 26% off, mostly too low, which misses (rev-vdW-DF2 was 26% off, mostly too low, and misses). The 14 free-energy barriers to a layer's decomposition on metals were 51% off, mostly too high, which misses, and is no better than guessing one value for all (rev-vdW-DF2 was 50% off, and misses). The worst was four times too high, in a perfect layer that left its fragments no free site, and 3 more layers gave no value. The 10 chances that a precursor reacts at a collision were 4.2 decades off, too high in 8, which misses, and is no better than guessing one value for all (rev-vdW-DF2 was 4.0 decades off, too high in 8, and misses). About half of those references are our estimates from the dose that saturates a face, whereas the calculation is for its best site. The 12 chances that H₂ or CH₄ reacts at a collision with a metal were 1.6 decades off, too high in 12, which passes (rev-vdW-DF2 was 1.0 decades off, too high in 10, and passes). The 43 full layers' densities were 27% off, which misses. On metals the outcome was right for 42 of 43 molecules that react on heating, and 18 of 27 that leave whole, which misses. Another 5 of its slowest cases hadn't ended. No rate was checked for a precursor of Mo, Ru or Hf, on a native oxide, or for any precursor on a layer.", "Of 30 random early layers that were searched again, twice as hard and from another seed, 28 (nine on conductors) were compared in r²SCAN+rVV10, as the other two had since been given another form. The full layer's count changed in 10 (36%), by one molecule in seven and by two in three, so its density is rough. At the same coverage the mean energy of adding moved by 0.05 eV on average (4% of its mean size), either way. The first molecule's moved by over 0.1 eV in five, and by 0.69 eV (32%) at most.", "This is one patch of 1.2 nm² of one glass, whose sites differ from each other and from other patches'. Its top has tetrahedra that share an edge, which may be unusually reactive.", "Every molecule takes one form, that of the first on the clean face, and counts only if it lies about as close to the face as that. Later reactions, such as further bonds to the face or cross-links, are left out, as are the barriers to adding each molecule. The cell holds a whole number of molecules, so the density comes in steps of 0.86 per nm². A real layer has disorder and gaps that so small a cell can't show.", "Energies are electronic ones, extrapolated to no smearing, with no zero-point, thermal or entropy terms and no spin–orbit coupling. They hold for this slab and coverage, and the slab's size wasn't varied for this case.", "These are calculated steps on ideal slabs, and no forecast of whether or where a film grows, even where the methods agree. A rule that we built on such steps called 22 of 50 published cases of selective deposition rightly (44%), where always saying “no selectivity” gets 25.", "The Si₃N₄ slab isn't in its lowest form. The values here count from the slab as it was prepared, unless they say otherwise."], "coverages": {"about": "An energy of adding is the equation's, for each molecule that was added since the row before, and is negative where that is favourable. Heights are those of each molecule's top atom above the clean face's four highest heavy atoms. The hidden share and the widest opening (a circle's diameter) are of the molecules' van der Waals spheres, seen from straight above. The spacing is the mean distance to the nearest molecule's foot. Charges are Bader's, for each molecule's largest fragment. All but the energies are r²SCAN+rVV10's.", "in_order": [{"molecules": 0, "per_nm2": 0.0, "protons_on_the_face": {"N–H": 15}, "dipole_e_Å": 0.48, "levels_from_the_vacuum_eV": {"highest_filled": -4.53, "lowest_empty": -0.76}}, {"molecules": 1, "per_nm2": 0.9, "energy_of_adding_eV": {"r²SCAN+rVV10": -0.9, "rev-vdW-DF2": -0.82, "optB88-vdW": -0.98, "HSE06-D3(BJ)": -0.88, "ωB97M-V": -0.96}, "bonds_to_the_face": {"O–Si": {"for_each_molecule": 1.0, "mean_Å": 1.71}}, "heights_Å": [3.5], "spacing_Å": 10.7, "hidden_share": 0.24, "widest_opening_Å": 8.4, "charge_e": -0.89, "protons_on_the_face": {"N–H": 13}, "dipole_e_Å": 0.44, "levels_from_the_vacuum_eV": {"highest_filled": -4.57, "lowest_empty": -0.67}}, {"molecules": 2, "per_nm2": 1.7, "bonds_to_the_face": {"O–Si": {"for_each_molecule": 1.0, "mean_Å": 1.69}}, "hydrogen_bonds": {"the face's N–H to its O": {"for_each_molecule": 1.0, "mean_Å": 2.14}}, "heights_Å": [3.0, 3.6], "spacing_Å": 5.6, "hidden_share": 0.47, "widest_opening_Å": 5.8, "charge_e": -0.87, "protons_on_the_face": {"N–H": 11}, "dipole_e_Å": 0.37, "levels_from_the_vacuum_eV": {"highest_filled": -4.7, "lowest_empty": -0.94}}, {"molecules": 3, "per_nm2": 2.6, "bonds_to_the_face": {"O–Si": {"for_each_molecule": 1.0, "mean_Å": 1.68}}, "hydrogen_bonds": {"the face's N–H to its O": {"for_each_molecule": 0.7, "mean_Å": 2.16}}, "heights_Å": [3.0, 3.3, 3.6], "spacing_Å": 4.0, "hidden_share": 0.71, "widest_opening_Å": 3.5, "charge_e": -0.87, "protons_on_the_face": {"N–H": 9}, "dipole_e_Å": 0.06, "levels_from_the_vacuum_eV": {"highest_filled": -5.19, "lowest_empty": -1.27}}, {"molecules": 4, "per_nm2": 3.4, "bonds_to_the_face": {"O–Si": {"for_each_molecule": 1.0, "mean_Å": 1.69}}, "hydrogen_bonds": {"the face's N–H to its O": {"for_each_molecule": 0.5, "mean_Å": 2.23}}, "heights_Å": [3.6, 4.1, 5.3, 5.6], "spacing_Å": 4.1, "hidden_share": 0.78, "widest_opening_Å": 3.1, "charge_e": -0.86, "protons_on_the_face": {"N–H": 7}, "dipole_e_Å": 0.2, "levels_from_the_vacuum_eV": {"highest_filled": -4.98, "lowest_empty": -0.95}}, {"molecules": 5, "per_nm2": 4.3, "is": "the full layer", "bonds_to_the_face": {"O–Si": {"for_each_molecule": 1.0, "mean_Å": 1.67}}, "hydrogen_bonds": {"the face's N–H to its O": {"for_each_molecule": 0.6, "mean_Å": 2.08}}, "heights_Å": [3.8, 4.0, 4.0, 5.2, 5.6], "spacing_Å": 3.2, "hidden_share": 0.94, "widest_opening_Å": 1.7, "charge_e": -0.86, "protons_on_the_face": {"N–H": 5}, "dipole_e_Å": 0.1, "levels_from_the_vacuum_eV": {"highest_filled": -5.12, "lowest_empty": -1.17}}]}, "full_layer": {"criterion": "By our own criterion the layer is full once further molecules would each gain over 0.6 eV less than the first, on average. That includes 0.1 eV, as its first molecule lies deeper than in the separate calculation on the clean face. The rest is the least limit that we use.", "molecules": 5, "per_nm2": 4.3, "beyond": "The search saw no open site left of the sort that this form needs.", "count_by_each_method_among_the_listed_coverages": {"r²SCAN+rVV10": 5, "rev-vdW-DF2": 5, "optB88-vdW": 5, "HSE06-D3(BJ)": 5, "ωB97M-V": 5}}, "values": [{"quantity": "the energy of adding the first molecule", "eV": {"r²SCAN+rVV10": -0.9, "rev-vdW-DF2": -0.82, "optB88-vdW": -0.98, "HSE06-D3(BJ)": -0.88, "ωB97M-V": -0.96}, "agreement": "The slab's 5 methods with dispersion agree on the sign, and span 0.16 eV, or 18% of r²SCAN+rVV10's value."}, {"quantity": "the mean energy of adding a molecule, up to the full layer", "eV": {"r²SCAN+rVV10": -0.67, "rev-vdW-DF2": -0.6, "optB88-vdW": -0.78, "HSE06-D3(BJ)": -0.63, "ωB97M-V": -0.74}, "agreement": "The slab's 5 methods with dispersion agree on the sign, and span 0.18 eV, or 27% of r²SCAN+rVV10's value."}], "structure": {"about": "The full layer as r²SCAN+rVV10 relaxed it, in Å, without the hydrogens on carbon. The vacuum lies along +z.", "cell_in_the_plane": [[10.73, 0.0], [0.59, 10.85]], "molecules": ["C 2.97 7.79 16.58; C 2.65 6.35 16.96; C 1.63 5.71 16.03; C 2.19 5.33 14.69; O 1.22 4.90 13.87; O 3.36 5.39 14.36", "C 6.39 9.62 16.85; C 6.78 8.24 17.35; C 6.70 7.20 16.24; C 7.62 7.52 15.11; O 7.01 7.52 13.90; O 8.80 7.77 15.24", "C 8.79 0.56 17.55; C 8.73 1.22 16.18; C 9.06 2.70 16.26; C 8.98 3.51 14.99; O 9.05 2.77 13.89; O 8.86 4.71 14.99", "C 2.03 1.49 18.89; C 2.62 0.55 17.84; C 1.79 0.47 16.57; C 1.76 1.74 15.77; O 0.86 1.70 14.75; O 2.43 2.72 15.98", "C 5.83 4.23 18.38; C 5.46 3.14 17.38; C 5.66 3.59 15.94; C 5.71 2.45 14.96; O 6.28 2.83 13.79; O 5.33 1.32 15.16"], "atoms_of_the_face_that_they_are_bonded_to": "Si 9.43 2.74 12.27; Si 6.45 1.74 12.51; Si 1.42 4.24 12.34; Si 7.94 7.51 12.50; Si 1.29 1.39 13.18"}, "run_times": ["search for a layer's packing with the learned potential PET-MAD and D3(BJ), 6 runs (118 to 183 atoms): 1 to 641 s each on 32 vCPUs (AMD EPYC).", "r²SCAN+rVV10 relaxation, with the learned potential PET-MAD choosing the steps, 3 runs (105 to 145 atoms): 31 to 167 s each on 16 vCPUs (AMD EPYC).", "r²SCAN+rVV10 single point, with a search for lower electronic states, 8 runs (105 to 155 atoms): 42 to 145 s each on 16 vCPUs (AMD EPYC, Intel Xeon).", "anneals by molecular dynamics, and relaxations with a learned potential, and not DFT, 5 runs (115 to 155 atoms): 95 to 148 s each on one shared H100.", "r²SCAN+rVV10 start of a relaxation, with the learned potential PET-MAD choosing the steps, 25 runs (115 to 155 atoms): 27 to 131 s each on 16 vCPUs (AMD EPYC, Intel Xeon).", "r²SCAN+rVV10 relaxation of a molecule in the DFT code, with the learned potential PET-MAD choosing the steps, 2 runs (4 to 14 atoms): 13 to 38 s each on 8 vCPUs (AMD EPYC, Intel Xeon).", "r²SCAN+rVV10 single point of a molecule in the DFT code, with a search for lower electronic states, 2 runs (4 to 14 atoms): 14 to 39 s each on 8 vCPUs (AMD EPYC, Intel Xeon).", "search for a layer's weakest molecule with the learned potential PET-MAD and D3(BJ) (170 atoms): 94 s on 16 vCPUs (Intel Xeon).", "rev-vdW-DF2 single point, with a search for lower electronic states, 6 runs (105 to 155 atoms): 32 to 57 s each on 16 vCPUs (AMD EPYC).", "optB88-vdW single point, with a search for lower electronic states, 6 runs (105 to 155 atoms): 34 to 40 s each on 16 vCPUs (AMD EPYC).", "HSE06-D3(BJ) single point, with a search for lower electronic states (105 atoms): 13 s on one H200.", "ωB97M-V single point, with a search for lower electronic states (105 atoms): 24 s on one H200.", "HSE06-D3(BJ) single point, with a search for lower electronic states, 5 runs (115 to 155 atoms): 129 to 241 s each on 16 vCPUs (AMD EPYC, Intel Xeon).", "ωB97M-V single point, with a search for lower electronic states, 5 runs (115 to 155 atoms): 475 to 1,643 s each on 16 vCPUs (AMD EPYC, Intel Xeon).", "rev-vdW-DF2 single point of a molecule in the DFT code, with a search for lower electronic states, 2 runs (4 to 14 atoms): 15 to 67 s each on 8 vCPUs (Intel Xeon).", "optB88-vdW single point of a molecule in the DFT code, with a search for lower electronic states, 2 runs (4 to 14 atoms): 15 to 69 s each on 8 vCPUs (Intel Xeon).", "HSE06-D3(BJ) single point of a molecule in the DFT code, with a search for lower electronic states, 2 runs (4 to 14 atoms): 17 to 43 s each on 8 vCPUs (AMD EPYC, Intel Xeon).", "ωB97M-V single point of a molecule in the DFT code, with a search for lower electronic states, 2 runs (4 to 14 atoms): 41 to 146 s each on 8 vCPUs (AMD EPYC, Intel Xeon)."]}